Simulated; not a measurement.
{"formula": "V4FeRu3", "space_group": "Pmmm", "property": "electric field gradients and quadrupole couplings", "method": {"name": "r²SCAN", "program": "dft", "known_error": "In our tests on 74 crystals, none a known magnet or with a U, 83 quadrupole couplings lay typically 10% from the measured ones, but small ones can be far off, and in four salts with nearly degenerate d orbitals Fe's Mössbauer splittings were mostly 1.6 to 3 times too large."}, "notes": ["The gradients are for atoms at rest. Vzz is the tensor's principal value of largest size. A coupling is the size of eQVzz/h, for the isotope's tabulated quadrupole moment Q (Stone, IAEA, INDC(NDS)-0833, 2021). A site's number counts its element's sites in the structure's order.", "The gradients are those of the magnetic state, whose order, uneven filling of the orbitals or slight distortion can give a site a gradient or an asymmetry that the structure's symmetry forbids. Where it makes a site's atoms differ, the largest is given. An NQR line leaves out the hyperfine field of that order, which would split it.", "The remaining notes are on the crystal's structure and ground state.", "r²SCAN puts the magnetic metals Cr, Fe and Co too low in energy beside many of their compounds, so one that has been made can seem unstable, most of all where that element is among its competing phases.", "r²SCAN can give a metal moments that are too large, or that the real one lacks, and can choose the wrong order."], "caution": "Some of these results are doubtful; see the notes after them.", "values": {"sites": {"V1": {"Vzz_1e21_V_per_m2": -0.2, "asymmetry": 0.62, "Vzz_axis": "along a", "isotope": "51V", "quadrupole_coupling_size_MHz": 0.248, "highest_NQR_line_MHz": 0.051}, "V2": {"Vzz_1e21_V_per_m2": 0.45, "asymmetry": 0.84, "Vzz_axis": "along c", "isotope": "51V", "quadrupole_coupling_size_MHz": 0.568, "highest_NQR_line_MHz": 0.112}, "V3": {"Vzz_1e21_V_per_m2": 0.11, "asymmetry": 0.65, "Vzz_axis": "along c", "isotope": "51V", "quadrupole_coupling_size_MHz": 0.133, "highest_NQR_line_MHz": 0.027}, "Fe": {"Vzz_1e21_V_per_m2": -1.39, "asymmetry": 0.11}, "Ru1": {"Vzz_1e21_V_per_m2": -1.09, "asymmetry": 0.1, "isotope": "101Ru", "quadrupole_coupling_size_MHz": 12.1, "highest_NQR_line_MHz": 3.62}, "Ru2": {"Vzz_1e21_V_per_m2": 1.35, "asymmetry": 0.18, "isotope": "101Ru", "quadrupole_coupling_size_MHz": 15.1, "highest_NQR_line_MHz": 4.49}}}, "structure": {"cell": {"a": 2.972, "b": 4.218, "c": 8.399}, "sites": [["V", "1a", 0, 0, 0], ["V", "1c", 0, 0, 0.5], ["V", "2r", 0, 0.5, 0.2416], ["Fe", "1f", 0.5, 0.5, 0], ["Ru", "1h", 0.5, 0.5, 0.5], ["Ru", "2s", 0.5, 0, 0.2487]], "relaxed_in": "r²SCAN", "starting_structure": "a calculated one from the Alexandria database"}, "ground_state": {"method": "r²SCAN", "program": "dft", "energy_above_hull_meV_per_atom": 57, "magnetic_order": "ferrimagnetic"}, "notes_on_the_results": {"notes": ["At V1, a coarser mesh of k-points changes the gradient by 13%.", "At V2, a coarser mesh of k-points changes the gradient by 7%.", "At V3, a coarser mesh of k-points changes the gradient by 6%.", "By Löwdin's projections, V1's d orbitals hold 3.92 electrons, and dxy + dx²−y² − (dxz + dyz)/2 − dz² is −0.01, with z along the axis of Vzz; V2's d orbitals hold 3.81 electrons, and dxy + dx²−y² − (dxz + dyz)/2 − dz² is +0.01, with z along the axis of Vzz; V3's d orbitals hold 3.86 electrons, and dxy + dx²−y² − (dxz + dyz)/2 − dz² is −0.05, with z along the axis of Vzz. These counts move charge from anions to cations, so they compare only between sites with like neighbours, and to about 0.03 electron. A positive imbalance makes Vzz more positive, but uneven p orbitals, which aren't counted, often outweigh it.", "At Fe, Ru1 and Ru2, a coarser mesh of k-points may change the gradient by up to a quarter, or by 0.04 × 10²¹ V/m² where it is small.", "Where the asymmetry is near 1, Vzz's sign and axis say little."]}, "run_times": {"this_property": ["r²SCAN single point with electric field gradients, 2 runs (8 atoms, spin-polarised): 67 s (1,760 k-points) and 2.4 min (3,640 k-points) on 16 vCPUs (AMD EPYC).", "r²SCAN single point (8 atoms, 1,008 k-points, spin-polarised): 66 s on 16 vCPUs (AMD EPYC).", "Together these used 74 vCPU-minutes."]}}